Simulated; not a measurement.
{"formula": "Bi4In2S9", "space_group": "P-3c1", "property": "refractive index and optical absorption", "method": {"name": "r²SCAN+rVV10 by independent particles, moved to HSE06's gap, without excitons, local fields, phonons or spin–orbit coupling", "program": "dft", "known_error": "In our tests on 54 crystals with direct gaps over 1.2 eV, it missed the refractive index measured below the gap by 3% on average, while Abbe numbers were about a quarter too high, and absorption near the edge was often only half the measured."}, "notes": ["If p, d or f levels of Bi form a band edge, spin–orbit coupling mixes them, which can brighten a weak or forbidden transition, though not one that parity forbids.", "The onsets share the error of HSE06's gap. In our tests on 56 compounds of Tl, Pb or Bi, HSE06 without spin–orbit coupling missed the measured gap by 0.5 eV on average, and was usually too wide.", "The remaining notes are on the crystal's structure and ground state.", "The ground state's band edges weren't searched for again with spin–orbit coupling, so its gap with that may be too wide. The ground state's two gaps alone don't show whether spin–orbit coupling has inverted the bands.", "Without spin–orbit coupling, the gap in r²SCAN+rVV10 of a compound of Pb, Bi or Po can be far wider than the real one, as it is in PbTe and Bi₂Te₃.", "With spin–orbit coupling a gap in r²SCAN+rVV10 is usually too narrow, unless the bands are inverted, so it needn't be nearer the real one than the gap without."], "caution": "Some of these results are doubtful; see the notes after them.", "structure": {"cell": {"a": 6.896, "c": 18.559}, "sites": [["Bi", "4d", "1/3", "2/3", 0.02], ["Bi", "4d", "1/3", "2/3", 0.3137], ["In", "4c", 0, 0, 0.1509], ["S", "6f", 0.2833, 0, 0.25], ["S", "12g", 0.0316, 0.348, 0.9142]], "relaxed_in": "r²SCAN+rVV10", "starting_structure": "a calculated one from the Alexandria database"}, "values": {"refractive_index_at_long_wavelengths": 3.21, "electronic_permittivity": 10.3, "refractive_index_at_589_nm": 3.95, "refractive_index_at_589_nm_by_polarisation": {"across c": 3.95, "along c": 3.96}, "birefringence_at_long_wavelengths": 0.062, "birefringence_at_589_nm": 0.01, "abbe_number": null, "onset_of_direct_absorption_at_1_per_μm_eV": 2.04, "onset_above_band_gap_eV": 0.78, "onset_of_direct_absorption_at_10_per_μm_eV": 2.47, "direct_absorption_at_589_nm_per_μm": 2.6, "efficiency_of_an_ideal_solar_cell_0.5_μm_thick_by_direct_absorption_percent": 13.0}, "ground_state": {"method": "r²SCAN+rVV10", "program": "dft", "energy_above_hull_meV_per_atom": 69, "magnetic_order": "none"}, "notes_on_the_results": {"notes": ["Every transition is moved up by 0.30 eV, which makes the least direct gap 1.26 eV, as in HSE06. That is also its band gap.", "The transition across r²SCAN+rVV10's least direct gap, at Γ, is forbidden or nearly so: its Kane energy 2|p|²/m is under 0.01 eV. The first transition at that point whose mean Kane energy is 1 eV or more lies 0.90 eV higher.", "Direct absorption that is under 1 per μm, but can still matter in a thick piece, begins at the least direct gap of 1.26 eV.", "The polarisations' onsets lie close together: their spread, from where one reaches 1 per μm to where all do, is 0.06 eV.", "Up to 8 eV, the mean ε₂, smoothed, has a peak of 20 at 3.8 eV.", "Light of 589 nm lies above the direct gap, so the index there is the real part of a complex one, which we haven't tested and which can change fast with the wavelength. The mean index rises by 0.4934 from 656 to 486 nm, for an Abbe number of 6.0, which doesn't count, since the crystal absorbs at or near those wavelengths.", "Sunlight (AM1.5G) offers 37.3 mA/cm² above the band gap of 1.26 eV, of which a film 500 nm thick on a mirror, with no reflection at its front, absorbs 15.0. With only the radiative loss of a perfect absorber with that gap, a film's efficiency would be 13.0%.", "Spin–orbit coupling, which is left out, narrows the least direct gap by 0.40 eV, and may move the onsets by as much. The absorption at 589 nm could then be much stronger. A solar cell's efficiency could be far from this one."]}, "run_times": {"this_property": ["HSE06 single point with band energies (30 atoms, 36 k-points, bands at 2 k-points): 52 s on 32 vCPUs (AMD EPYC).", "r²SCAN+rVV10 single point with independent-particle optics, 2 runs (30 atoms, 50 k-points): 34 s (1 k-point for the optics, 45 empty bands) and 19 min (138 empty bands) on 16 vCPUs (AMD EPYC).", "Together these used 5.7 vCPU-hours."]}}